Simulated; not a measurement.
{"property": "capture of carriers at a defect's level", "host": "wurtzite GaN", "formula": "GaN", "space_group": "P6_3mc", "defect": "As on a site of N next to Zn on a site of Ga", "symbol": "As_N–Zn_Ga", "level": "(+2/+1)", "method": "Every value is calculated by DFT, and not measured, in our plane-wave PAW DFT code. Each is under its method's name: the screened hybrid HSE06; DD-r²SCAN, which is r²SCAN with a share of 1/ε∞ = 0.184 of unscreened exact exchange; the middle-range hybrid HISS; or plain r²SCAN, whose gap is too narrow. The cell has 156 sites, on r²SCAN's lattice, with one mean-value k-point and smooth cutoffs centred on 480 eV (HSE06 and HISS) and 510 eV (DD-r²SCAN and r²SCAN). Each charge's start came from a search of many sites, shapes and spins in r²SCAN and HSE06, on an earlier build. HSE06 relaxed those starts. To find two states that a downhill path joins, one charge's structure is then given the other charge and relaxed. Each method relaxed both states at those spins, and followed each along the line through the minima, with closed shells kept unpolarised. Lower electronic states were searched for at both minima's structures, and not at the other points. The points take a looser SCF tolerance than the default, which moved a test's energy by under 0.2 meV. Where the carrier leaves its orbital on the defect, the difference of the two curves is extended as a straight line. Levels have Kumagai and Oba's correction (Phys. Rev. B 89, 195205), and count from that method's own band edges. The ions beyond the cell are added, as a second vibration that a point charge displaces, to the relaxation energies, Huang–Rhys factors, light, barriers and cross-sections. Cross-sections follow Alkauskas, Yan and Van de Walle (Phys. Rev. B 90, 075202), on each method's anharmonic curves. All take HSE06's electron–phonon coupling with the bands within 26 meV of the edge, uncorrected for the cell's charge, and a point charge's Sommerfeld factor at HSE06's harmonic mean mass. That analysis is by our own code. There is no spin–orbit coupling, dispersion term, vibrational entropy or narrowing of the gap by vibrations.", "lab_check": {"result": "This kind missed most of the marks that were set before it was compared with measurements. Only its levels passed. The figures are HSE06's, mostly for Si, Ge and GaN, and no gate oxide or silicon nitride was checked.", "levels": "Passed in HSE06 and DD-r²SCAN, and missed in the other two. 55 of 57 were found, and missed by 0.13 eV on average (10% of the gap), and by up to 0.67. DD-r²SCAN's missed by 0.13, HISS's by 0.18 and r²SCAN's by 0.28. Differences within a host missed by 0.14 eV, which is 90% of their mean size, though those over 0.2 eV had the right sign in 93% of pairs. The only three in oxides (Ga₂O₃ and ZnO) were all about 0.4 eV too shallow (34 to 71% of their depth). HSE06's gaps of GaN and AlN are 8% too narrow, and the other hybrids' 5 to 16% too wide. Oxides' gaps may be further off.", "relaxation_energies": "Missed. 20 were too large by 0.17 eV on average (53% of the measured mean), as an offset and not a factor, and the other hybrids' were larger still. In GaN about 0.07 eV of that comes from how the measured ones are defined. Changes within a host were good to 28%, and those over 0.1 eV had the right sign in 96% of pairs. Ten phonon energies were 37% too low, largely as they leave out the ions beyond the cell.", "light": "Missed. All 16 energies were too low, by 0.45 eV on average (17%; DD-r²SCAN's missed by 12% and HISS's by 11%) and by up to 1.3 in ZnO, though changes over 0.2 eV within a host all had the right sign. Ten widths in GaN were within 11% on average, but their order was unreliable.", "cross_sections": "Missed badly. 30 of 44 got a value. The 16 that release under three times their relaxation energy were off by a median factor of 10, and by up to 10⁵. The other 14 were off by a median factor of about 6,000, and by up to 10¹⁰ or more, nearly all too low, as were all 7 at attractive centres.", "barriers": "Missed. The cross-sections' own had a value for only 11, which missed by 0.02 eV on average, or as much as their size. Of the 16 classical barriers on the curves, 8 were under 0.1 eV, and the rest were 0.12 to 2.3 eV. So a high barrier or a small cross-section here doesn't show that the real capture is slow."}, "known_error": "A random sample, of 69 levels of 25 defects, was repeated in HSE06 in a cell about twice as large, at one k-point. In gaps over 2 eV the levels moved by 0.3% of the gap on average, the relaxation energies by 1.5% of their mean and the barriers by 5% of theirs. In narrower gaps those were 1.3%, 7% and 27%, the last mostly in a few cases. Cross-sections typically moved under twofold, but at worst by over 10⁵ (in Ge). By the later, fuller set of those repeats, about one in nine distances between the minima, and one in seven Huang–Rhys factors, moved by 10% or more. Searching 26 crossings in all coordinates changed their barriers by about 20% of their mean, and lowered 5 by over 0.1 eV. In a small cell, VASP's HSE06 repeated 172 sums of the two relaxation energies to 0.3% of their mean in the wider gaps, and to 0.5% in the narrower. In one more it ended in another electronic state, and was 55% higher. A barrier that rests on an extended curve is rough. Searching 61 defects again, with three times the random moves, found a lower state at 7 of their 183 stable charges (4%).", "definitions": "Q is the mass-weighted distance along the straight line from the higher charge's minimum (x = 0) to the lower's (x = 1). A charge's relaxation energy is its energy at the other's structure above its own minimum. Its phonon energy is from the cell's curvature along Q about that minimum, and its Huang–Rhys factor counts the phonons in its relaxation. A barrier on the curves is the least classical energy at which the two states meet, with the carrier at its band's edge. Tunnelling or a crossing off the line can make a real activation energy far lower, and a repulsive centre's field adds to it. Marcus's is (released − λ)²/4λ, for the mean relaxation energy λ, where the two are within twofold. A capture is inverted if it releases more than the final charge's relaxation energy. Light's energies are vertical ones, between the level and that band's edge. They're given where they lie in the gap and both charges keep the carrier on the defect, and don't show that it glows. A width is at half height, for a Gaussian. It takes one vibration along the line for all those in the cell, and so is narrower than they would give wherever soft and stiff ones both take part. A cross-section is for direct capture by many phonons alone, into one final structure, and is the coefficient over √(3kT/m), with the density-of-states mass. It leaves out capture through excited or hydrogen-like states, other vibrations, Auger capture and light, so a real one can be far larger. The carrier is taken to be in its band, though many oxides trap holes by themselves. A host's atom between the sites, with an empty site beside it, has sometimes just swung aside by about 1 Å, with its bonds whole. A small v is a vacancy.", "notes_with_values_in_HSE06_unless_they_name_another_method": ["Some of these results are doubtful; see the notes after them."], "band_gap_eV": {"HSE06": 3.21, "DD-r²SCAN": 3.69, "HISS": 4.06, "r²SCAN": 2.36}, "level_above_valence_band_eV": {"HSE06": 0.37, "DD-r²SCAN": 0.38, "HISS": 0.71, "r²SCAN": -0.56}, "distance_between_the_minima_u½Å": {"HSE06": 2.77, "DD-r²SCAN": 7.29, "HISS": 2.73, "r²SCAN": 6.84}, "longest_move_of_an_atom_Å": {"HSE06": 0.17, "DD-r²SCAN": 0.63, "HISS": 0.18, "r²SCAN": 0.59}, "part_of_each_relaxation_energy_from_ions_beyond_the_cell_eV": 0.14, "states": [{"charge": 2, "net_spin_μB": 1, "structure_in_HSE06": "One Zn lies 0.79 Å from a 4-fold site of Ga, with 3 N at 1.90 to 2.05 Å, 1 As at 2.36 Å and 1 Ga at 2.67 Å. One As lies 0.70 Å from a 4-fold site of N, with 1 N at 1.96 Å, 2 Ga at 2.35 to 2.36 Å and 1 Zn at 2.36 Å. Those two atoms are 2.36 Å apart. Of the host's other atoms, these have drawn apart: N–Ga from 1.95 to 2.74 Å.", "relaxation_is_a_rough_one_from_an_extended_curve_in": "DD-r²SCAN and r²SCAN", "relaxation_energy_eV": {"HSE06": 0.57, "DD-r²SCAN": 0.71, "HISS": 0.68, "r²SCAN": 0.15}, "phonon_energy_meV": {"HSE06": 25, "DD-r²SCAN": 36, "HISS": 26, "r²SCAN": 23}, "Huang_Rhys_factor": {"HSE06": 19.0, "DD-r²SCAN": 17.0, "HISS": 22.0, "r²SCAN": 1.6}}, {"charge": 1, "net_spin_μB": 0, "structure_in_HSE06": "One Zn lies 0.72 Å from a 4-fold site of Ga, with 3 N at 1.91 to 2.02 Å, 1 As at 2.33 Å and 1 Ga at 2.73 Å. Those two atoms are 2.33 Å apart.", "relaxation_energy_eV": {"HSE06": 0.66, "DD-r²SCAN": 0.9, "HISS": 0.75, "r²SCAN": 0.97}, "phonon_energy_meV": {"HSE06": 23, "DD-r²SCAN": 28, "HISS": 27, "r²SCAN": 26}, "Huang_Rhys_factor": {"HSE06": 24.0, "DD-r²SCAN": 29.0, "HISS": 24.0, "r²SCAN": 34.0}}], "electron_capture": {"reaction": "As_N–Zn_Ga(+2) + e⁻ → As_N–Zn_Ga(+1)", "centre": "attractive", "energy_released_eV": {"HSE06": 2.84, "DD-r²SCAN": 3.31, "HISS": 3.35, "r²SCAN": 2.92}, "barrier_on_the_curves_eV": {"DD-r²SCAN": "over 2.5", "HISS": "over 2.5", "r²SCAN": "over 2.5"}, "Marcus's_barrier_eV": {"HSE06": 2.0, "DD-r²SCAN": 1.95, "HISS": 2.42}, "emitted_light_eV": {"HSE06": 2.17, "DD-r²SCAN": 2.41, "HISS": 2.6, "r²SCAN": 1.95}, "its_width_at_0_K_eV": {"HSE06": 0.38, "DD-r²SCAN": 0.32, "HISS": 0.4, "r²SCAN": 0.31}, "absorbed_light_that_frees_the_carrier_eV": {"HISS": 4.04}, "doubts_on_the_cross_section": "In HSE06 the capture releases over three times its relaxation energy, where one vibration gives far too little, and other routes usually take over. An attractive centre often captures much faster through its hydrogen-like states.", "direct_multiphonon_cross_section_at_300_K_cm²": {"HSE06": "under 1e-24", "HISS": "under 1e-24"}, "in_HSE06": {"coupling_eV_per_u½Å": 0.016, "coupling_taken_at": "As_N–Zn_Ga(+1)", "Sommerfeld_factor_at_300_K": 15.0}}, "hole_capture": {"reaction": "As_N–Zn_Ga(+1) + h⁺ → As_N–Zn_Ga(+2)", "centre": "repulsive", "energy_released_eV": {"HSE06": 0.37, "DD-r²SCAN": 0.38, "HISS": 0.71, "r²SCAN": -0.56}, "barrier_rests_on_an_extended_curve_in": "DD-r²SCAN and r²SCAN", "barrier_on_the_curves_eV": {"HSE06": 0.02, "HISS": 0.0}, "Marcus's_barrier_eV": {"HSE06": 0.02, "DD-r²SCAN": 0.06, "HISS": 0.0}, "absorbed_light_that_frees_the_carrier_eV": {"HSE06": 1.04, "DD-r²SCAN": 1.28, "HISS": 1.46, "r²SCAN": 0.41}, "direct_multiphonon_cross_section_at_300_K_cm²": {"HSE06": 1.7e-16, "HISS": 3.6e-16}, "its_range_among_the_hybrids_in_decades": 0.3, "in_HSE06": {"coupling_eV_per_u½Å": 0.049, "coupling_taken_at": "As_N–Zn_Ga(+2)", "Sommerfeld_factor_at_300_K": 0.0056, "coefficient_at_300_K_cm³_per_s": 1.7e-09, "cross_section_cm²": {"150 K": 3.7e-17, "450 K": 3.2e-16}, "its_activation_energy_near_300_K_eV": 0.05}}, "agreement_between_methods": {"the_level_lies": {"in the gap's lower half": "HSE06, DD-r²SCAN and HISS", "outside the gap": "r²SCAN"}, "the_lower_barrier_on_the_curves_is": {"the hole's": "HSE06, DD-r²SCAN, HISS and r²SCAN"}, "the_electron's_capture_is": {"inverted": "HSE06, DD-r²SCAN, HISS and r²SCAN"}, "the_hole's_capture_is": {"not inverted": "HSE06, DD-r²SCAN and r²SCAN", "inverted": "HISS"}, "range_of_λ_among_the_hybrids_as_percent_of_its_mean": 26}, "atoms_in_HSE06": {"orbital_that_takes_the_carrier": "By Löwdin's projections at x = 0.5 and one k-point, which can make like atoms differ, it has 44% on As1 (mostly p), 6% on N5 (mostly p) and 5% on N4 (mostly p), and 7% on the half of the atoms that is furthest from the defect.", "bonds_and_near_distances_that_change_most_Å_from_+2_to_+1": ["Ga4–As1 2.878 → 2.580", "N3–As1 1.957 → 2.190", "Ga3–Zn1 2.672 → 2.725", "Ga4–N6 1.886 → 1.932", "Ga2–As1 2.358 → 2.314", "Ga1–As1 2.346 → 2.304"], "columns": "atom | place at x = 0, in Å from the defect's middle | move to x = 1, in Å | moments at x = 0 and 1, in μB | Bader charges likewise", "nearest_atoms": ["Zn1 | 0.33 -0.99 0.56 | 0.05 0.10 -0.01 | 0.07 0.00 | 1.02 1.01", "As1 | -0.33 0.99 -0.56 | 0.13 0.10 0.03 | 0.42 0.00 | -0.05 -0.44", "N1 | 0.13 -0.36 2.34 | 0.01 -0.01 0.03 | 0.04 0.00 | -1.64 -1.65", "N2 | 1.86 -1.37 -0.51 | 0.03 -0.02 0.00 | 0.04 0.00 | -1.63 -1.64", "N3 | -1.34 -0.69 -0.58 | 0.01 -0.10 0.05 | 0.03 0.00 | -1.51 -1.48", "Ga1 | -1.78 2.60 0.36 | 0.01 -0.03 -0.05 | 0.03 0.00 | 1.51 1.50", "Ga2 | 0.15 1.47 -2.81 | -0.05 0.02 0.03 | 0.03 0.00 | 1.54 1.53", "Ga3 | 1.82 -3.18 0.18 | 0.00 0.00 0.00 | 0.01 0.00 | 1.68 1.68", "Ga4 | 1.95 2.52 0.29 | -0.08 -0.12 -0.01 | 0.03 0.00 | 1.58 1.54", "Ga5 | -1.46 -3.30 0.26 | 0.02 0.14 -0.04 | 0.01 0.00 | 1.61 1.62", "N4 | -3.21 1.60 -0.46 | -0.03 -0.01 0.00 | 0.05 0.00 | -1.66 -1.68", "N5 | -1.49 2.44 -3.11 | -0.03 0.02 -0.05 | 0.07 0.00 | -1.66 -1.68", "N6 | 1.69 4.23 -0.45 | -0.01 -0.05 0.01 | 0.00 0.00 | -1.66 -1.66"]}, "curves_in_HSE06": {"columns": "x | Q in u½Å | the cell's energy in eV above its own minimum, of As_N–Zn_Ga(+2) | of As_N–Zn_Ga(+1). Brackets mark a point that the curve leaves out, as one charge's electrons are changing their state there or before it, and a dash one that wasn't obtained.", "points": ["-1.68 | -4.66 | 2.659 | 5.098", "-1.32 | -3.66 | 1.450 | 3.493", "-0.94 | -2.60 | 0.646 | 2.247", "-0.53 | -1.46 | 0.180 | 1.298", "0.00 | 0.00 | 0.000 | 0.521", "0.25 | 0.69 | 0.032 | 0.287", "0.50 | 1.38 | 0.121 | 0.126", "0.75 | 2.07 | 0.256 | 0.031", "1.00 | 2.77 | 0.428 | 0.000", "1.53 | 4.23 | (0.869) | 0.145", "2.06 | 5.71 | (1.433) | 0.633", "2.54 | 7.02 | – | 1.455", "2.97 | 8.21 | – | 2.671"]}, "host_crystal": {"primitive_cell_Å": ["3.1839 0.0000 0.0000", "-1.5920 2.7574 0.0000", "0.0000 0.0000 5.1846"], "supercell_matrix": [[3, -1, 1], [-2, -3, 2], [1, -2, -2]], "nearest_image_Å": 12.6, "means_over_directions_in_r²SCAN": {"optical_permittivity": 5.43, "static_permittivity": 9.95, "mean_longitudinal_optical_phonon_meV": 91}, "masses_of_one_band_and_valley_in_HSE06": {"electron": {"density_of_states": 0.2, "harmonic_mean": 0.2}, "hole": {"density_of_states": 1.4, "harmonic_mean": 0.51}}}, "notes_on_the_results": {"notes_with_values_in_HSE06_unless_they_name_another_method": ["As_N–Zn_Ga(+2) is never the lowest charge (a negative U), by at least 0.02 eV: +3 and +1 are equal at 0.21 eV from the valence band's edge.", "This As_N–Zn_Ga(+1) lies 0.18 eV above the lowest that was found at that charge, and so is metastable. The level between the two charges' lowest states is at 0.19 eV from the valence band's edge.", "At its own structure As_N–Zn_Ga(+1) has a lower electronic state than the one whose values are given: by 0.03 eV in DD-r²SCAN (net spin 0 μB).", "In DD-r²SCAN and r²SCAN an atom ended over 0.25 Å from its start, so the values are for another structure than HSE06's.", "In DD-r²SCAN an atom moves by over 0.6 Å, so one straight vibration describes the change only roughly.", "In r²SCAN the level lies outside the gap, so one of the two charges would give up its carrier to a band.", "In r²SCAN a curve has a hump between the minima, so the straight line is a poor path, and its barriers, phonon energies and cross-sections may be far off."]}, "run_times": ["HSE06 relaxation and search for lower electronic states in our DFT code, 4 runs (156 atoms): 28 to 61 s each on one H100.", "HSE06 in our DFT code: both charges' relaxations, the points of both curves, and the searches for lower electronic states (156 atoms): 167 s on one H100.", "HSE06 relaxation of the perfect supercell, and band edges in the primitive cell, in our DFT code (156 atoms): 19 s on one H200.", "HSE06 electron–phonon couplings with the band edges in our DFT code (156 atoms): 130 s on one H100.", "DD-r²SCAN in our DFT code: both charges' relaxations, the points of both curves, and the searches for lower electronic states (156 atoms): 676 s on one H100.", "DD-r²SCAN relaxation of the perfect supercell, and band edges in the primitive cell, in our DFT code (156 atoms): 17 s on one H200.", "HISS in our DFT code: both charges' relaxations, the points of both curves, and the searches for lower electronic states (156 atoms): 274 s on one H100.", "HISS relaxation of the perfect supercell, and band edges in the primitive cell, in our DFT code (156 atoms): 28 s on one H200.", "r²SCAN in our DFT code: both charges' relaxations, the points of both curves, and the searches for lower electronic states (156 atoms): 907 s on 32 vCPUs (Intel Xeon 6975P-C).", "r²SCAN relaxation of the perfect supercell, and band edges in the primitive cell, in our DFT code (156 atoms): 12 s on one H200."]}